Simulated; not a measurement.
{"formula": "Ca2Ir2Zn3In", "space_group": "Cm", "property": "optical response and colour of a metal", "method": {"name": "r²SCAN", "program": "dft", "known_error": "In our tests on 21 metals, its reflectance near 633 nm missed the measured one by 4 percentage points in the median, but by 19 to 28 in copper, TiN and AuAl₂, and in an earlier test by 38 in VN."}, "notes": ["The spectrum is that of independent particles, without local fields or spin–orbit coupling. The free electrons' damping isn't calculated, but taken as 0.1 eV. The transitions between bands are smeared by 0.1 eV, and their lifetimes, which would smooth peaks and dips, are left out.", "A reflectance is a flat surface's at normal incidence, and the colour is that of its mirror reflection in daylight. They and ε are means over polarisations. The film is free-standing and has that mean ε, and the sunlight is AM1.5G. The sphere is far smaller than the wavelength, and a value for a range is a mean over photon energy.", "The lowest plasmon is taken as the first energy at which ε₁ rises through zero with an ε₂ under 2, or under 5 if that zero is sharp. The strongest peak of energy loss can lie far higher. Over 8 eV ε₁ often grazes zero, so the plasmon can be many eV wide, and another zero could have counted. Its energy hasn't been tested against measurement."], "values": {"unscreened_plasma_energy_of_free_electrons_eV": 3.8, "least_unscreened_plasma_energy_over_polarisations_eV": 2.54, "polarisation_of_plasmon_and_onset": "in the direction in which the crystal conducts best", "lowest_plasmon_eV": 12.91, "interband_onset_eV": null, "reflectance_percent": {"450 nm": 57, "550 nm": 61, "633 nm": 62, "650 nm": 62}, "permittivity_at_633_nm": {"ε1": -12, "ε2": 22}, "interband_ε2": {"0.5 eV": 72, "0.75 eV": 45, "1 eV": 32, "1.25 eV": 25, "1.5 eV": 28, "2 eV": 20, "3 eV": 8.9, "5 eV": 4.3}, "plasmonic_quality_−ε1/ε2_at_633_nm": 0.54, "colour_CIELAB": {"L*": 83, "a*": -1, "b*": 3, "C*": 4}, "sunlight_absorbed_by_an_opaque_piece_percent": 38, "daylight_through_a_10_nm_film_percent": 25, "width_of_hyperbolic_range_eV": 0.0, "absorption_of_a_small_sphere_in_water_um2_per_um3": {"400 to 700 nm": 17, "700 to 1350 nm": 5.4}, "mean_interband_ε2_from_800_to_2500_nm": 37}, "structure": {"cell": {"a": 10.383, "b": 4.198, "c": 7.286, "beta": 90.26}, "sites": [["Ca", "2a", 0, 0, 0], ["Ca", "2a", 0.1309, 0, 0.5205], ["Ir", "2a", 0.2786, 0, 0.0107], ["Ir", "2a", 0.8442, 0, 0.5271], ["Zn", "2a", 0.4013, 0, 0.7121], ["Zn", "2a", 0.7207, 0, 0.8292], ["Zn", "2a", 0.7189, 0, 0.2073], ["In", "2a", 0.4231, 0, 0.3194]], "relaxed_in": "r²SCAN", "starting_structure": "a calculated one from the Open Quantum Materials Database"}, "ground_state": {"method": "r²SCAN", "program": "dft", "energy_above_hull_meV_per_atom": 68, "magnetic_order": "none"}, "notes_on_the_results": {"notes": ["The free electrons' plasma energy is 3.80 eV (4.5 at 4° from c, 4.0 along b and 2.5 nearly perpendicular to the bc plane). The plasmon is given for light polarised in the direction in which the crystal conducts best. That polarisation's ε₁ first rises through zero at 5.79 eV, but with an ε₂ of 3.4 that is too damped to count as a plasmon. With such a loss a zero counts only if its width is under a fifth of its energy, and this one's width is 3.29 eV. The lowest zero that is sharp, or has little loss, is the plasmon at 12.91 eV.", "Up to 8 eV, the mean ε₂ of the transitions between bands has a local peak of 4.8 at 7.3 eV. For light polarised in the direction in which the crystal conducts best, the ε₂ of the transitions between bands is already over 1 at 0.3 eV, the lowest energy that is looked at, so no onset is given. A clear window, in which it stays under 1 just above the plasmon, is looked for only where the plasmon lies under 5 eV.", "At 633 nm, by axis, ε is −23 + 30i along b, −14 + 24i along c and 1.8 + 11i along a. Depending on the polarisation, the reflectance runs from 41 to 76%, a contrast of 34 points by the unrounded values.", "Between 0.5 and 5 eV, a small sphere of it in water absorbs with its most prominent peak at 4.36 eV, where its cross-section for each volume is 105 μm² per μm³ and ε is −2.4 + 3.2i for the polarisation that absorbs most. The sphere's plasmon needs ε₁ near −3.5 and a small ε₂.", "From 1.84 eV to 3.53 eV, ε₁ is negative for one polarisation and positive for another, and that is the widest of several such stretches. But to count as hyperbolic it has to be larger in size than ε₂ in both, and no such range is 0.05 eV wide. Within that stretch it comes nearest at 3.04 eV, where ε is −6.4 + 6.1i along c and 2.9 + 11i along a."]}, "run_times": {"this_property": ["r²SCAN single point with independent-particle optics (8 atoms, 432 k-points, 216-point k-mesh for the optics, 120 bands, k·p interpolation between the k-points): 2.9 min on 4 vCPUs (AMD EPYC)."]}}